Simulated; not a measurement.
{"formula": "Sr3Ru4Sn4", "space_group": "I-43m", "property": "Mössbauer parameters", "of": {"nucleus": "99Ru"}, "method": {"name": "r²SCAN", "program": "dft", "known_error": "In our tests its isomer shifts missed 11 measured ones by 0.06 mm/s on average, of a range of 1.9."}, "notes": ["The parameters are for atoms at rest. Velocities are for the γ ray of 89.4 keV. The coupling is eQVzz, for the excited level's tabulated quadrupole moment Q of +231 mb (Stone, IAEA, INDC(NDS)-0833, 2021).", "The isomer shift is against Ru metal, from the density at the nucleus by a straight line that is fitted to the measured shifts of 11 sites. Four of those are complex ions, which we calculated in salts of our own choice. We haven't compared this nucleus's calculated couplings with measured ones.", "Spin–orbit coupling is left out, which can move the gradients at and beside Sn. In our tests it moved some heavy elements' by next to nothing, and Bi's in Bi₂Se₃ by over half."], "structure": {"cell": {"a": 8.117}, "sites": [["Sr", "6b", 0, 0.5, 0.5], ["Ru", "8c", 0.1184, 0.1184, 0.1184], ["Sn", "8c", 0.3044, 0.3044, 0.3044]], "relaxed_in": "r²SCAN", "starting_structure": "a calculated one from the Open Quantum Materials Database"}, "values": {"sites": {"Ru": {"isomer_shift_mm_per_s": -0.42, "quadrupole_coupling_mm_per_s": -0.19, "Vzz_1e21_V_per_m2": -2.46, "asymmetry": 0, "Vzz_axis": "along ⟨111⟩ (towards a neighbouring Sn)"}}}, "ground_state": {"method": "r²SCAN", "program": "dft", "energy_above_hull_meV_per_atom": 83, "magnetic_order": "none"}, "notes_on_the_results": {"notes": ["By Löwdin's projections, Ru's d orbitals hold 7.49 electrons, and dxy + dx²−y² − (dxz + dyz)/2 − dz² is +0.18, with z along the axis of Vzz. These counts move charge from anions to cations, so they compare only between sites with like neighbours, and to about 0.03 electron. A positive imbalance makes Vzz more positive, but uneven p orbitals, which aren't counted, often outweigh it."]}, "run_times": {"this_property": ["r²SCAN single point with electric field gradients, 2 runs (11 atoms): 12 s (7×7×7 k-mesh) and 19 s (9×9×9 k-mesh) on 4 vCPUs (AMD EPYC).", "r²SCAN single point (11 atoms, 7×7×7 k-mesh): 23 s on 4 vCPUs (AMD EPYC).", "Together these used 3.6 vCPU-minutes."]}}